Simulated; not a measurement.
{"formula": "Tl3(SeO4)F", "space_group": "P-43m", "property": "electric field gradients and quadrupole couplings", "method": {"name": "r²SCAN", "program": "dft", "known_error": "In our tests on 74 crystals, 83 quadrupole couplings of various elements lay typically 10% from the measured ones, and within 25% four times in five, though small ones can be far off."}, "notes": ["The gradients are for atoms at rest. Vzz is the tensor's principal value of largest size. A coupling is the size of eQVzz/h, for the isotope's tabulated quadrupole moment Q (Stone, IAEA, INDC(NDS)-0833, 2021).", "Spin–orbit coupling is left out, which can move the gradients at and beside Tl. In our tests it moved some heavy elements' by next to nothing, and Bi's in Bi₂Se₃ by over half.", "We haven't compared a gradient at Tl with measurement, so the known error doesn't cover it.", "The remaining notes are on the crystal's structure and ground state.", "The gap in r²SCAN is typically 20 to 30% too narrow, by our tests.", "With spin–orbit coupling a gap in r²SCAN is usually too narrow, so it needn't be nearer the real one than the gap without."], "values": {"sites": {"Tl": {"Vzz_1e21_V_per_m2": -2.62, "asymmetry": 0.0}, "Se": {"Vzz_1e21_V_per_m2": 0.0}, "O": {"Vzz_1e21_V_per_m2": 16.8, "asymmetry": 0.0, "Vzz_axis": "along ⟨111⟩ (towards a neighbouring Se)", "isotope": "17O", "quadrupole_coupling_size_MHz": 10.4, "highest_NQR_line_MHz": 3.13}, "F": {"Vzz_1e21_V_per_m2": 0.0}}}, "structure": {"cell": {"a": 5.688}, "sites": [["Tl", "3c", 0, 0.5, 0.5], ["Se", "1a", 0, 0, 0], ["O", "4e", 0.1677, 0.1677, 0.1677], ["F", "1b", 0.5, 0.5, 0.5]], "relaxed_in": "r²SCAN", "starting_structure": "a calculated one, made by putting other elements into a structure from the Materials Project or the Crystallography Open Database and relaxing it with the learned potential PET-OMat"}, "ground_state": {"method": "r²SCAN", "program": "dft", "energy_above_hull_meV_per_atom": 30, "magnetic_order": "none"}, "notes_on_the_results": {"notes": ["Among the atoms of O, Vzz lies along 4 different directions.", "By Löwdin's projections, O's p orbital along the axis of Vzz holds 1.36 electrons, and the two across it 1.79 each on average. These counts move charge from anions to cations, so they compare only between sites with like neighbours, and to about 0.03 electron. In our tests such counts followed large changes of a gradient, but not always those of about 10%."]}, "run_times": {"this_property": ["r²SCAN single point with electric field gradients (9 atoms, 256 k-points): 14 s on 4 vCPUs (Intel Xeon).", "r²SCAN single point (9 atoms, 256 k-points): 15 s on 4 vCPUs (Intel Xeon).", "Together these used 1.9 vCPU-minutes."]}}